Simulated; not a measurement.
{"formula": "Sr3LaTa3O12", "space_group": "R3m", "property": "Seebeck coefficient against doping and temperature", "of": {"carriers": "electrons"}, "method": {"name": "Boltzmann equation at a constant relaxation time, on r²SCAN's bands with spin–orbit coupling", "program": "The DFT code and BoltzTraP2 26.3.1", "known_error": "In our only tests with gaps over 1 eV in r²SCAN, on three oxides and TiCoSb, whose gaps reach 2.2 eV, it fell short of all 14 measured coefficients, typically by a third. Our checks add no k-points between the lines that a note describes, so a value can occasionally be off by several times what they show, above all where many bands cross near an edge, as in a supercell."}, "notes": ["Each mass is that of one parabolic band with as many electrons and the same conductivity or Seebeck coefficient.", "While one sign of carrier conducts, the coefficient depends on how the relaxation time changes with energy, and not on its length. The second set of values has scattering in proportion to the density of states, which in doped crystals missed measurements by more, nearly always falling short, and sometimes had the wrong sign.", "Doping only moves the Fermi level in the static crystal's bands, which is crude at 10²¹ per cm³. Phonon drag and polarons are left out, and whether the crystal can be so doped or so heated isn't calculated.", "The remaining notes are on the crystal's structure and ground state.", "In a wide-gap oxide of Ti, V, Nb, Ta, Mo or W, the gap in r²SCAN is typically 0 to 15% below the measured edge of absorption, by our tests.", "With spin–orbit coupling a gap in r²SCAN is usually too narrow, so it needn't be nearer the real one than the gap without."], "caution": "Some of these results are doubtful; see the notes after them.", "structure": {"cell": {"a": 5.638, "c": 27.169}, "sites": [["Sr", "3a", 0, 0, 0], ["Sr", "3a", 0, 0, 0.1495], ["Sr", "3a", 0, 0, 0.5722], ["La", "3a", 0, 0, 0.4277], ["Ta", "3a", 0, 0, 0.2852], ["Ta", "3a", 0, 0, 0.7091], ["Ta", "3a", 0, 0, 0.8616], ["O", "9b", 0.1628, 0.8372, 0.4951], ["O", "9b", 0.1663, 0.8337, 0.9103], ["O", "9b", 0.1666, 0.8334, 0.3261], ["O", "9b", 0.1693, 0.8307, 0.7418]], "relaxed_in": "r²SCAN", "starting_structure": "a calculated one from the Materials Project"}, "values": {"net_doping_per_cm3": [1e+18, 1e+19, 1e+20, 1e+21], "seebeck_coefficient_microvolt_per_K": {"300 K": [-574, -379, -206, -78], "600 K": [-697, -499, -306, -135], "900 K": [-752, -554, -357, -171]}, "seebeck_coefficient_with_scattering_by_density_of_states_microvolt_per_K": {"300 K": [-474, -279, -111, -49], "600 K": [-605, -408, -222, -89], "900 K": [-680, -482, -288, -125]}, "seebeck_coefficient_by_axis_microvolt_per_K": {"a": {"300 K": [-580, -384, -210, -79], "600 K": [-700, -502, -309, -136], "900 K": [-754, -556, -359, -172]}, "c": {"300 K": [-498, -301, -114, 8], "600 K": [-587, -389, -194, -41], "900 K": [-647, -449, -253, -86]}}, "conductivity_over_relaxation_time_1e18_per_ohm_m_s": {"300 K": [0.02, 0.2, 1.9, 15], "600 K": [0.017, 0.17, 1.6, 15], "900 K": [0.015, 0.15, 1.5, 14]}, "conductivity_over_relaxation_time_by_axis_1e18_per_ohm_m_s": {"a": {"300 K": [0.028, 0.28, 2.6, 23], "600 K": [0.024, 0.24, 2.4, 22], "900 K": [0.022, 0.22, 2.2, 20]}, "c": {"300 K": [0.0039, 0.038, 0.27, 0.44], "600 K": [0.0015, 0.015, 0.13, 0.44], "900 K": [0.0008, 0.0079, 0.072, 0.38]}}, "fermi_level_above_the_conduction_band_bottom_eV": {"300 K": [-0.1, -0.04, 0.03, 0.15], "600 K": [-0.28, -0.16, -0.03, 0.13], "900 K": [-0.47, -0.3, -0.11, 0.1]}, "conductivity_mass_in_electron_masses": {"300 K": [1.4, 1.4, 1.5, 1.8], "600 K": [1.7, 1.7, 1.7, 1.9], "900 K": [1.9, 1.9, 1.9, 2.1]}, "seebeck_mass_in_electron_masses": {"300 K": [1.9, 1.9, 2.2, 2.7], "600 K": [2.4, 2.4, 2.5, 2.6], "900 K": [2.5, 2.5, 2.5, 2.5]}, "highest_power_factor_over_relaxation_time_1e10_W_per_m_K2_s": {"300 K": 10, "600 K": 27, "900 K": 40}, "doping_at_that_power_factor_per_cm3": {"300 K": 4e+20, "600 K": 9e+20, "900 K": 1e+21}, "seebeck_coefficient_at_that_power_factor_microvolt_per_K": {"300 K": -119, "600 K": -145, "900 K": -171}, "gap_of_these_bands_eV": 3.71}, "ground_state": {"method": "r²SCAN", "program": "dft", "energy_above_hull_meV_per_atom": 33, "magnetic_order": "none"}, "notes_on_the_results": {"notes": ["The bands have a gap of 3.71 eV, against a gap of 3.83 eV without spin–orbit coupling. r²SCAN puts empty f bands too low and filled ones too high, so these results would be unreliable if the narrow f bands of La lay near a band edge, which this calculation doesn't tell.", "Within 0.3 eV of their bottom, the conduction bands have minima at Γ (one valley) and at Γ (one valley, 0.06 eV higher).", "The sums count the calculated bands' states within 1.2 eV of the band edges, with BoltzTraP2's limit on the Fermi function's argument (fd._FD_XMAX) set to 60. For the second set, our script finds the mean squared velocity at each energy in bins of 0.005 meV, on up to eight randomly shifted k-meshes.", "BoltzTraP2 interpolated the bands from 221 k-points that symmetry leaves distinct, and misses further points near the edges by about 1 meV. The crystal's lattice planes lie up to 9.1 Å apart, so each k-point near a band edge was put on a line of 16 across the zone, at right angles to those planes. As a check, the sums were repeated with lines of half as many, and with a Fourier series that is smoother from one line to the next, each time with other random shifts. That changes the given tables of Seebeck coefficients and conductivities by 1% or less, with a coefficient's size taken as at least 86 μV/K and at most 500.", "The values without an axis are for grains of all orientations side by side. It can conduct under 5% as well along c as it does at best, so the coefficient there is of little use.", "The highest power factor is sought among the dopings of 10¹⁷ to 10²¹ per cm³ that give the coefficient the carriers' own sign, and leave the Fermi level within 0.5 eV of the gap. At 900 K it is still rising at one of those limits."]}, "run_times": {"this_property": ["r²SCAN+SOC single point with band energies, 2 runs (19 atoms, 32 k-points): 48 s (bands at 28 k-points) and 78 s (bands at 70 k-points) on 16 vCPUs (Intel Xeon).", "r²SCAN+SOC single point with band energies (19 atoms, 32 k-points, bands at 161 k-points): 3.9 min on 16 vCPUs (Intel Xeon).", "BoltzTraP2, band interpolation and Boltzmann transport, 3 runs (19 atoms, 50 bands): from 66 s (113 irreducible k-points) to 81 s (221 irreducible k-points) on 4 vCPUs (Intel Xeon), summing to 3.6 min.", "BoltzTraP2, band interpolation and search for valleys (19 atoms, 50 bands, 66 irreducible k-points): 3 s on 4 vCPUs (Intel Xeon).", "Together these used 1.8 vCPU-hours."]}}